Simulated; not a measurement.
{"formula": "Ta2Mn3Co", "space_group": "R-3m", "property": "plasma frequency and Fermi velocity", "method": {"name": "r²SCAN", "program": "The DFT code and BoltzTraP2 26.3.1", "known_error": "In our tests on 28 metals, its plasma frequencies missed the measured ones by 13% in the median and were mostly too high, most of all in the magnets Fe and FeSn, at 1.7 and 2.6 times the measured."}, "notes": ["BoltzTraP2 interpolated the bands from 264 irreducible k-points. The sums over the Fermi surface are at 300 K, without spin–orbit coupling. The plasma frequency is Drude's, unscreened. All electrons are taken to have one mean free path λ, which isn't calculated. Correlations that make electrons heavier are left out.", "These are the figures of the magnetic order that is given, and can change much with that order.", "The remaining notes are on the crystal's structure and ground state.", "r²SCAN puts the magnetic metals Cr, Fe and Co too low in energy beside many of their compounds, so one that has been made can seem unstable, most of all where that element is among its competing phases.", "r²SCAN can give a metal moments that are too large, or that the real one lacks, and can choose the wrong order."], "structure": {"cell": {"a": 4.947, "c": 11.661}, "sites": [["Ta", "6c", 0, 0, 0.374], ["Mn", "9d", 0.5, 0, 0.5], ["Co", "3a", 0, 0, 0]], "relaxed_in": "r²SCAN", "starting_structure": "a calculated one from the Alexandria database"}, "values": {"plasma_frequency_eV": 3.26, "rms_fermi_velocity_1e5_m_per_s": 3.49, "resistivity_times_mean_free_path_1e-16_ohm_m2": 17.1, "lowest_plasma_frequency_eV": 3.05, "highest_plasma_frequency_eV": 3.64, "resistivity_times_mean_free_path_along_best_axis_1e-16_ohm_m2": 14.0, "resistivity_times_mean_free_path_along_worst_axis_1e-16_ohm_m2": 19.2, "spin_polarisation_of_current_percent": -11}, "ground_state": {"method": "r²SCAN", "program": "dft", "energy_above_hull_meV_per_atom": 64, "magnetic_order": "ferromagnetic"}, "notes_on_the_results": {"notes": ["The plasma frequency is 3.05 eV in the ab plane and 3.64 along c, with a root mean square of 3.26.", "The resistivity times λ is 19.2 × 10⁻¹⁶ Ω m² in the ab plane and 14.0 along c, with a harmonic mean of 17.1.", "The mean plasma frequency is 2.18 eV for the majority spin and 2.42 eV for the minority spin, which add in squares. In these sums the two spins have 0.25 and 0.21 states per eV and atom, with root-mean-square velocities of 3.16 and 3.84 × 10⁵ m/s. With one relaxation time, the current's spin polarisation is 11%, in favour of the minority spin."]}, "run_times": {"this_property": ["r²SCAN single point with band energies, 3 runs (6 atoms, 10×10×10 k-mesh, spin-polarised): from 11 s (bands at 111 k-points) to 14 s (bands at 320 k-points) on 16 vCPUs (AMD EPYC), summing to 36 s.", "BoltzTraP2, band interpolation and Boltzmann transport, 2 runs (6 atoms, 11 bands): 7 s (111 irreducible k-points) and 9 s (264 irreducible k-points) on 4 vCPUs (AMD EPYC).", "Together these used 11 vCPU-minutes."]}}